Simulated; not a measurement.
{"formula": "Zn3B7O13Cl", "space_group": "R3c", "property": "spin–orbit splittings at the band edges", "method": {"name": "r²SCAN with spin–orbit coupling", "program": "dft", "known_error": "In our tests on 11 semiconductors with no atom heavier than tellurium, r²SCAN's split-off energies were typically 5% under the measured ones (in Carrier and Wei, arXiv:cond-mat/0403409), while its gaps are usually too narrow, and its spin splittings have had only one test against measurement (Sakano et al., arXiv:1205.3005)."}, "notes": ["The bands, and so the gap, were made self-consistent with spin–orbit coupling, with no atom moved.", "The remaining notes are on the crystal's structure and ground state.", "The gap in r²SCAN is typically 20 to 30% too narrow, by our tests."], "structure": {"cell": {"a": 8.532, "c": 20.976}, "sites": [["Zn", "18b", 0.041, 0.5198, 0], ["B", "6a", 0, 0, 0.1094], ["B", "18b", 0.0042, 0.5017, 0.2564], ["B", "18b", 0.102, 0.2043, 0.4781], ["O", "6a", 0, 0, 0.4955], ["O", "18b", -0.0005, 0.16, 0.612], ["O", "18b", 0.023, 0.2213, 0.9187], ["O", "18b", 0.0261, 0.4373, 0.6947], ["O", "18b", 0.0704, 0.3755, 0.1371], ["Cl", "6a", 0, 0, 0.2747]], "relaxed_in": "r²SCAN", "starting_structure": "a calculated one from the Materials Project"}, "values": {"r²SCAN_gap_without_the_coupling_eV": 5.47, "r²SCAN_gap_with_the_coupling_eV": 5.47, "valence_top_at": "Γ", "conduction_bottom_at": "Γ", "valence_spin_splitting_meV": 0, "conduction_spin_splitting_meV": 0, "conduction_spin_splitting_coefficient_α_eV_Å": "under 0.05"}, "ground_state": {"method": "r²SCAN", "program": "dft", "energy_above_hull_meV_per_atom": 0, "magnetic_order": "none"}, "notes_on_the_results": {"notes": ["Without the coupling, neither edge is a threefold level that lies clear of the other bands, so no split-off energy is given.", "Spins at the valence edge: the band's two branches lie within 1 meV of each other. At Γ the level is fourfold, or nearly, so no one linear coefficient describes it.", "Spins at the conduction edge: the band's two branches lie within 1 meV of each other. Near Γ they have no splitting that is linear in k, or one with a coefficient under 0.05 eV Å."]}, "run_times": {"this_property": ["r²SCAN+SOC single point with band energies (48 atoms, 3×3×3 k-mesh, with a search for the band edges over many further k-points): 1.7 min on 16 vCPUs (AMD EPYC)."]}}